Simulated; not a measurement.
{"material": "amorphous SiO₂/largely crystalline HfO₂ with an oxide layer of 50% Ba and 50% Y, at 3.6×10¹⁴ cations/cm²", "family": "thinner and thicker dipole layers between amorphous silica and largely crystalline hafnia", "design": {"dopant": "Y", "codopant": "Ba", "share": 50, "cations": 4}, "added_cations_1e14_per_cm2": {"Ba": 1.81, "Y": 1.81}, "method": "Learned potentials made this structure. NEP89 quenched the two films, and PET-MAD relaxed them, and then, with every mass set to 25 u, melted the middle of the stack at 5000 K, held it at 3200 K for 4.5 ps, cooled it to 1400 K in 9 ps and then to 100 K, and relaxed it. r²SCAN at 500 eV (PAW, Γ point, dipole correction) then relaxed it for up to 12 steps, towards 0.12 eV/Å. Atoms tagged 0 stayed where the potentials put them, and those tagged 2 moved as one body. The undoped stacks' and crystalline oxides' values were calculated beforehand in the DFT code, with the same PAW files. A threshold shift is the vacuum step of a blank, which is the same stack with a layer of HfO₂, less this stack's. The blank's layer has as many cations as this one. What HSE06 adds to the blank is taken from a blank with eight. No cell was tested for whether bonds still join the silica to the hafnia.", "check_against_measurements": "At this dose the method failed its check. With La, Al and Y, mean shifts from the blank were 0.165 V off, where predicting no shift gives 0.166, though the three came out in the measured order. From the stack with no layer, which wasn't the check's zero, they were 0.05 V off. The measured values were interpolated or scaled from other doses, and the other elements and quantities are unchecked at this one. No measured shift was compared for Ba. Measured with Y alone, in other stacks: −0.14 V for 0.1 nm of its oxide, and −0.22 V for 0.7 nm (Zheng et al., IEEE Transactions on Electron Devices, 2022).", "limits": "There is no silicon channel, gate metal or fixed charge, and the layer was put at the interface by hand. The potentials have no explicit long-range electrostatics. PET-MAD's energies favour large dipoles more than r²SCAN's do, so it probably exaggerates differences between layers. The slab's free faces can set its gap. The melt's height is fixed by an assumed volume for each oxide, which the added thickness mostly repeats.", "note": "This is one small glass. Its step scatters from glass to glass by 0.6 to 1.2 V, depending on the layer, so only the mean of many is a prediction. A state's shares are as the DFT code divides it among the atoms, and another division would give other shares.", "zero_of_the_shifts": "The blank only adds HfO₂ to HfO₂, which should shift nothing, yet its vacuum step lies 0.21 ± 0.05 V from that of the stack with no layer, for an unknown cause. So the zero of these shifts is unsure by about that much, and those from the blank were mostly more negative than the measured ones.", "threshold_shift_of_all_cells_V": {"mean": -0.535, "standard_error": 0.074, "cells": 128, "mean_from_the_stack_with_no_layer": -0.322}, "r2SCAN": {"vacuum_step_hafnia_less_silica_eV": -1.049, "slab_gap_eV": 4.319, "highest_filled_state_shares": {"Si": 0.0, "O": 0.95, "Hf": 0.05, "Y": 0.0, "Ba": 0.0}, "lowest_empty_state_shares": {"Si": 0.0, "O": 0.4, "Hf": 0.58, "Y": 0.02, "Ba": 0.0}, "threshold_shift_V": -0.018, "largest_force_left_eV_per_angstrom": 0.063, "dopants": {"Ba": {"effective_coordination_number": 5.25, "oxygen_bond_angstrom": 2.786, "share_of_its_oxygens_on_Si": 0.62, "share_of_its_oxygens_on_Hf": 0.69}, "Y": {"effective_coordination_number": 4.2, "oxygen_bond_angstrom": 2.198, "share_of_its_oxygens_on_Si": 0.3, "share_of_its_oxygens_on_Hf": 0.9}}, "Si_O_Si_bridges": 42, "oxygens_on_one_Si": 12, "O_O_bonds": 0}, "structure_from_the_learned_potentials": {"cell_angstrom": [10.5, 10.5, 28.0], "elements": "Si Si Si O O Si O Si O O O O O Si O Si O Si O O O Si O O Si O O O O O Si Si Si O Si Si O Si O O O O Si O Si O O O O O Si Si O O O Si Si O O O Si O O Si O O O O O O O O Hf O O O Hf O O O O O O O O O O O Hf Hf O O O O Hf O Hf Hf Hf Hf Hf O O O O Hf O Hf O Hf Hf O O O O Hf O O Hf O Hf Hf Hf O O Hf Hf O Hf Hf O O O O Hf O O O O O O O O O O O Y O Ba Y O Ba O", "tags": "100000100111101010100010000011111100110000011010001111111110111101101000122212212212222111111221112121211212122211211122211221112212212111221221111111111", "positions_angstrom": [[4.765, 7.334, 11.246], [4.351, 6.326, 8.722], [2.448, 8.462, 7.873], [2.838, 4.144, 6.032], [7.627, 9.33, 5.175], [5.653, 1.527, 7.622], [5.286, 0.606, 8.93], [7.677, 0.293, 5.869], [6.146, 0.677, 6.303], [4.56, 1.358, 13.63], [0.48, 8.654, 15.068], [3.843, 6.473, 10.228], [4.157, 7.467, 12.682], [7.079, 5.138, 5.975], [7.772, 8.578, 11.683], [1.261, 4.443, 6.282], [2.226, 3.277, 9.862], [0.442, 7.311, 6.223], [4.733, 8.971, 10.542], [1.574, 8.473, 6.489], [0.241, 3.421, 5.481], [9.214, 2.897, 5.798], [8.608, 6.026, 12.12], [8.537, 1.519, 5.138], [8.112, 7.9, 5.805], [5.745, 7.101, 8.563], [7.882, 7.853, 7.426], [10.353, 6.924, 7.674], [10.17, 3.705, 10.198], [10.113, 7.786, 12.904], [0.365, 7.173, 9.249], [9.007, 7.598, 11.703], [7.464, 5.473, 11.129], [1.045, 5.844, 9.918], [7.291, 6.694, 8.415], [4.309, 4.074, 6.711], [7.249, 7.492, 14.885], [10.234, 9.172, 13.747], [3.362, 9.729, 8.221], [4.557, 2.524, 7.023], [8.149, 4.062, 5.413], [8.451, 0.153, 7.287], [8.473, 1.536, 8.155], [9.81, 7.746, 10.293], [4.106, 10.206, 9.6], [7.405, 5.312, 7.567], [1.458, 8.361, 9.141], [3.285, 7.091, 7.787], [7.002, 2.208, 8.225], [9.685, 7.836, 5.371], [7.481, 6.132, 15.759], [8.98, 2.818, 10.786], [7.951, 6.176, 9.75], [5.035, 3.909, 14.141], [9.266, 2.025, 12.194], [0.162, 1.366, 12.854], [2.642, 2.236, 11.045], [8.804, 1.53, 9.761], [1.316, 1.97, 11.911], [4.376, 4.826, 8.146], [3.9, 2.857, 13.624], [7.669, 3.82, 11.021], [3.635, 3.07, 12.014], [1.006, 4.284, 9.49], [0.984, 4.418, 7.902], [3.263, 0.809, 10.488], [6.094, 6.22, 16.673], [9.368, 2.627, 7.395], [8.785, 9.845, 14.035], [7.318, 6.586, 5.24], [1.026, 5.926, 5.645], [5.529, 4.662, 5.785], [9.82, 10.327, 18.456], [3.951, 6.653, 21.039], [6.438, 1.406, 22.798], [3.951, 10.152, 21.041], [1.16, 3.276, 18.636], [6.481, 6.653, 20.841], [1.234, 6.649, 20.862], [5.16, 4.804, 19.221], [6.437, 4.904, 22.796], [3.639, 1.399, 22.859], [5.794, 9.897, 16.878], [8.878, 8.401, 22.862], [1.193, 4.899, 22.818], [6.438, 8.409, 22.791], [9.208, 3.146, 21.047], [6.509, 3.359, 17.364], [6.679, 9.744, 18.637], [1.502, 1.752, 15.925], [0.439, 3.236, 16.798], [2.614, 2.153, 17.862], [6.038, 6.215, 11.411], [6.48, 10.16, 20.837], [2.49, 6.65, 22.442], [7.716, 7.924, 18.664], [1.98, 6.51, 18.876], [9.352, 6.676, 18.406], [10.325, 1.398, 21.342], [7.428, 9.56, 15.402], [7.731, 10.151, 22.426], [0.681, 0.08, 17.071], [1.235, 10.151, 20.861], [2.806, 10.466, 15.724], [2.582, 2.894, 14.58], [2.49, 3.148, 22.441], [7.921, 5.298, 18.867], [10.322, 4.898, 21.344], [5.312, 8.288, 19.235], [7.731, 6.65, 22.429], [2.49, 10.15, 22.442], [9.207, 10.149, 21.045], [10.267, 8.437, 19.204], [8.473, 9.663, 17.074], [6.482, 3.149, 20.839], [1.915, 8.756, 16.548], [10.376, 1.69, 19.216], [0.085, 5.079, 19.215], [7.73, 3.147, 22.428], [3.638, 8.4, 22.858], [5.069, 4.902, 21.322], [4.477, 3.014, 18.171], [6.214, 6.468, 18.716], [1.235, 3.144, 20.86], [3.953, 3.151, 21.043], [6.409, 3.068, 15.404], [4.704, 0.395, 15.398], [2.747, 8.179, 18.292], [5.068, 8.404, 21.32], [5.07, 1.402, 21.322], [7.993, 0.804, 18.87], [1.194, 8.401, 22.819], [8.877, 4.897, 22.86], [2.706, 4.693, 18.481], [10.324, 8.4, 21.344], [5.583, 9.384, 14.347], [5.233, 1.537, 19.185], [8.91, 6.33, 16.488], [1.194, 1.402, 22.819], [8.88, 1.397, 22.86], [0.758, 6.846, 17.341], [9.208, 6.65, 21.05], [3.637, 4.902, 22.857], [7.555, 4.712, 14.995], [2.999, 7.468, 15.535], [0.183, 1.691, 14.417], [7.782, 2.986, 19.019], [6.913, 1.156, 15.058], [0.533, 5.844, 14.934], [4.893, 7.291, 14.622], [4.666, 2.235, 16.275], [6.743, 0.198, 12.099], [0.384, 10.261, 12.72]]}, "structure_after_r2SCAN": {"cell_angstrom": [10.5, 10.5, 28.0], "elements": "Si Si Si O O Si O Si O O O O O Si O Si O Si O O O Si O O Si O O O O O Si Si Si O Si Si O Si O O O O Si O Si O O O O O Si Si O O O Si Si O O O Si O O Si O O O O O O O O Hf O O O Hf O O O O O O O O O O O Hf Hf O O O O Hf O Hf Hf Hf Hf Hf O O O O Hf O Hf O Hf Hf O O O O Hf O O Hf O Hf Hf Hf O O Hf Hf O Hf Hf O O O O Hf O O O O O O O O O O O Y O Ba Y O Ba O", "tags": "100000100111101010100010000011111100110000011010001111111110111101101000122212212212222111111221112121211212122211211122211221112212212111221221111111111", "positions_angstrom": [[4.854, 7.392, 11.225], [4.351, 6.326, 8.722], [2.448, 8.462, 7.873], [2.838, 4.144, 6.032], [7.627, 9.33, 5.175], [5.653, 1.527, 7.622], [5.298, 0.604, 8.912], [7.677, 0.293, 5.869], [6.146, 0.677, 6.303], [4.75, 1.614, 13.647], [0.694, 8.926, 15.066], [3.88, 6.518, 10.249], [4.392, 7.62, 12.709], [7.079, 5.138, 5.975], [7.81, 8.711, 11.727], [1.261, 4.443, 6.282], [2.311, 3.361, 9.834], [0.442, 7.311, 6.223], [4.765, 9.007, 10.505], [1.574, 8.473, 6.489], [0.241, 3.421, 5.481], [9.214, 2.897, 5.798], [8.662, 6.165, 12.13], [8.537, 1.519, 5.138], [8.112, 7.9, 5.805], [5.745, 7.101, 8.563], [7.882, 7.853, 7.426], [10.353, 6.924, 7.674], [10.236, 3.724, 10.179], [10.162, 7.986, 12.954], [0.35, 7.207, 9.258], [9.054, 7.743, 11.761], [7.56, 5.554, 11.124], [1.056, 5.887, 9.917], [7.291, 6.694, 8.415], [4.309, 4.074, 6.711], [7.541, 7.97, 14.976], [10.401, 9.389, 13.753], [3.362, 9.729, 8.221], [4.557, 2.524, 7.023], [8.149, 4.062, 5.413], [8.451, 0.153, 7.287], [8.473, 1.536, 8.155], [9.844, 7.823, 10.333], [4.112, 10.231, 9.593], [7.405, 5.312, 7.567], [1.454, 8.382, 9.131], [3.285, 7.091, 7.787], [7.002, 2.208, 8.225], [9.685, 7.836, 5.371], [7.732, 6.59, 15.817], [9.051, 2.863, 10.791], [8.039, 6.207, 9.716], [5.253, 4.175, 13.995], [9.403, 2.099, 12.196], [0.325, 1.528, 12.878], [2.763, 2.348, 11.028], [8.812, 1.576, 9.768], [1.462, 2.172, 11.943], [4.376, 4.826, 8.146], [4.103, 3.109, 13.545], [7.768, 3.895, 11.059], [3.816, 3.196, 11.923], [1.056, 4.327, 9.484], [0.984, 4.418, 7.902], [3.315, 0.881, 10.479], [6.351, 6.714, 16.738], [9.368, 2.627, 7.395], [9.004, 10.172, 14.026], [7.318, 6.586, 5.24], [1.026, 5.926, 5.645], [5.529, 4.662, 5.785], [10.112, 10.821, 18.519], [4.269, 7.171, 21.09], [6.756, 1.924, 22.85], [4.269, 10.67, 21.092], [1.435, 3.73, 18.645], [6.799, 7.171, 20.893], [1.552, 7.167, 20.914], [5.47, 5.301, 19.267], [6.756, 5.422, 22.847], [3.957, 1.917, 22.91], [6.077, 10.394, 16.952], [9.196, 8.918, 22.913], [1.511, 5.417, 22.87], [6.756, 8.927, 22.843], [9.526, 3.664, 21.098], [6.716, 3.885, 17.325], [7.0, 10.24, 18.684], [1.725, 2.129, 15.922], [0.727, 3.676, 16.786], [2.882, 2.605, 17.883], [6.115, 6.27, 11.337], [6.798, 10.678, 20.889], [2.808, 7.168, 22.493], [8.016, 8.402, 18.674], [2.273, 6.958, 18.92], [9.645, 7.151, 18.449], [10.644, 1.916, 21.393], [7.694, 10.042, 15.465], [8.049, 10.669, 22.478], [0.924, 0.491, 17.081], [1.553, 10.669, 20.912], [3.043, 10.872, 15.78], [2.796, 3.214, 14.518], [2.808, 3.666, 22.493], [8.216, 5.784, 18.94], [10.641, 5.415, 21.396], [5.627, 8.805, 19.289], [8.049, 7.168, 22.48], [2.808, 10.668, 22.494], [9.526, 10.666, 21.096], [10.562, 8.931, 19.247], [8.735, 10.178, 17.138], [6.801, 3.667, 20.89], [2.14, 9.137, 16.561], [10.73, 2.154, 19.259], [0.423, 5.58, 19.251], [8.049, 3.665, 22.479], [3.956, 8.918, 22.909], [5.387, 5.42, 21.374], [4.722, 3.546, 18.161], [6.512, 6.972, 18.774], [1.553, 3.662, 20.911], [4.272, 3.669, 21.094], [6.611, 3.509, 15.36], [4.932, 0.815, 15.491], [3.04, 8.603, 18.292], [5.386, 8.922, 21.372], [5.389, 1.92, 21.373], [8.299, 1.324, 18.937], [1.512, 8.919, 22.87], [9.195, 5.415, 22.911], [3.015, 5.146, 18.477], [10.642, 8.918, 21.395], [5.822, 9.796, 14.438], [5.557, 2.137, 19.214], [9.168, 6.698, 16.552], [1.513, 1.92, 22.87], [9.199, 1.914, 22.912], [1.036, 7.31, 17.377], [9.526, 7.168, 21.101], [3.955, 5.42, 22.908], [7.701, 5.201, 14.996], [3.265, 7.883, 15.556], [0.401, 1.93, 14.427], [7.927, 3.494, 19.032], [7.155, 1.601, 15.075], [0.827, 6.143, 15.022], [5.162, 7.723, 14.655], [4.893, 2.702, 16.256], [6.791, 0.363, 12.11], [0.618, 10.433, 12.73]]}, "run_times": ["melt and quench of 2 cells with the learned potential PET-MAD, 64 runs (153 atoms): 1,870 to 5,090 s each on 4 vCPUs (AMD EPYC, Intel Xeon).", "r²SCAN relaxation, 128 runs (153 atoms): 103 to 1,250 s each on 16 vCPUs (AMD EPYC, Intel Xeon).", "HSE06 single point, 4 runs (153 atoms): 381 to 768 s each on 16 vCPUs (AMD EPYC, Intel Xeon)."]}